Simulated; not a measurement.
{"formula": "V2GeC", "space_group": "P6_3/mmc", "property": "relaxed structure and ground state", "method": {"name": "LAK", "program": "VASP 6.6.1", "in_general": "The crystal is relaxed with density functional theory in VASP, a plane-wave PAW code, using LAK, a meta-GGA functional, with spin. DFT starts from a learned potential's guess (PET-MAD or PET-OMat) where that lies near the starting structure, and from the starting structure too where the guess goes far. A few collinear magnetic orders are tried wherever a moment survives, and the relaxation keeps the starting symmetry unless such an order lowers it. All this is at 0 K, for perfectly ordered crystals, without zero-point energy, spin–orbit coupling, a Hubbard U or long-range dispersion forces. VASP gives the energies, forces and stresses, and our own optimiser moves the atoms and the cell, with the stress corrected for the finite cutoff."}, "values": {"volume_Å3_per_atom": 12.01, "density_g_per_cm3": 6.45, "formation_energy_eV_per_atom": -0.405, "band_gap_eV": 0.0, "magnetic_order": "none"}, "structure": {"cell": {"a": 3.023, "c": 12.14}, "sites": [["V", "4f", "1/3", "2/3", 0.5887], ["Ge", "2c", "1/3", "2/3", 0.25], ["C", "2a", 0, 0, 0]], "relaxed_in": "LAK", "starting_structure": "a calculated one from the Materials Project", "before_relaxation": {"space_group": "P6_3/mmc", "cell": {"a": 3.005, "c": 12.024}, "sites": [["V", "4f", "1/3", "2/3", 0.5892], ["Ge", "2c", "1/3", "2/3", 0.25], ["C", "2a", 0, 0, 0]]}}, "notes_on_the_results": {"notes": ["Relaxed V₂GeC: space group P6_3/mmc, 8 atoms in the primitive cell, 12.01 Å³ per atom, 6.45 g/cm³", "Neighbours: V has 3 C at 2.05 Å, 3 Ge at 2.62 Å and 9 V (3 at 2.77 and 6 at 3.02 Å). Ge has 6 V at 2.62 Å and 6 Ge at 3.02 Å [distorted anticuboctahedron]. C has 6 V at 2.05 Å [CV₆ octahedron, angles 85 to 95°].", "Formation energy: −0.405 eV per atom, from bcc V (space group Im-3m, antiferromagnetic in LAK, unlike the real metal), Ge (space group Fd-3m) and graphite (space group P6_3/mmc).", "Magnetism: no moments. No lower state came from starting with parallel or opposed spins.", "Band gap (LAK): none, so it is a metal. The density of states at the Fermi level, averaged over about 0.1 eV, is 0.61 per eV per atom."]}, "run_times": {"this_calculation": ["VASP, LAK single point, 8 runs (8 atoms): from 88 s (324 k-points, light settings) to 8.8 min (363 k-points, spin-polarised, light settings) on 4 vCPUs, summing to 33 min.", "VASP, LAK single point, 2 runs (16 atoms, 162 k-points, spin-polarised, light settings): 12 to 15 min each on 16 vCPUs (AMD EPYC).", "The learned potential PET-OMat, finite-difference Hessian to precondition DFT's relaxation, 2 runs (8 atoms): 7 to 8 s each on 4 vCPUs (Intel Xeon).", "VASP, LAK relaxation (8 atoms, 300 k-points, 4 steps): 7.8 min on 4 vCPUs (AMD EPYC).", "VASP, LAK relaxation (8 atoms, 676 k-points, 3 steps): 3.8 min on 16 vCPUs (AMD EPYC).", "VASP, LAK single point with band energies (8 atoms, 676 k-points, bands at 123 k-points): 3.6 min on 16 vCPUs (AMD EPYC).", "Together these used 12 vCPU-hours."]}}